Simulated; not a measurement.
{"formula": "Nb2RhPd", "space_group": "P4/mmm", "property": "electric field gradients and quadrupole couplings", "method": {"name": "r²SCAN", "program": "our DFT code", "known_error": "In our tests on 74 crystals, 83 quadrupole couplings of various elements lay typically 10% from the measured ones, and within 25% four times in five, though small ones can be far off."}, "notes": ["The gradients are for atoms at rest. Vzz is the tensor's principal value of largest size. A coupling is the size of eQVzz/h, for the isotope's tabulated quadrupole moment Q (Stone, IAEA, INDC(NDS)-0833, 2021).", "The gradient at Pd is what is left of large parts that cancel. In our repeats of gradients over 0.3 × 10²¹ V/m² that passed our other checks, our DFT code's and VASP's sizes differed by over a quarter at 3 of 36 sites of Pd and 12 of 55 of Pt."], "caution": "Some of these results are doubtful; see the notes after them.", "values": {"sites": {"Nb": {"Vzz_1e21_V_per_m2": -1.14, "asymmetry": 0.45, "Vzz_axis": "along c", "isotope": "93Nb", "quadrupole_coupling_size_MHz": 8.85, "highest_NQR_line_MHz": 1.45}, "Rh": {"Vzz_1e21_V_per_m2": null}, "Pd": {"Vzz_1e21_V_per_m2": -0.36, "asymmetry": 0.0, "isotope": "105Pd", "quadrupole_coupling_size_MHz": 5.77, "highest_NQR_line_MHz": 1.73}}}, "structure": {"cell": {"a": 3.985, "c": 3.987}, "sites": [["Nb", "2e", 0, 0.5, 0.5], ["Rh", "1a", 0, 0, 0], ["Pd", "1c", 0.5, 0.5, 0]], "relaxed_in": "r²SCAN", "starting_structure": "a calculated one from the Alexandria database"}, "ground_state": {"method": "r²SCAN", "program": "our DFT code", "energy_above_hull_meV_per_atom": 39, "magnetic_order": "none"}, "notes_on_the_results": {"notes": ["In 10²¹ V/m², Vzz comes out as +0.2 (asymmetry 0.00) at Rh. That isn't given as a value, since it changes much with the k-points.", "By Löwdin's projections, Nb's d orbitals hold 4.27 electrons, and dxy + dx²−y² − (dxz + dyz)/2 − dz² is +0.23, with z along the axis of Vzz. These counts move charge from anions to cations, so they compare only between sites with like neighbours, and to about 0.03 electron. A positive imbalance makes Vzz more positive, but uneven p orbitals, which aren't counted, often outweigh it.", "At Pd, a coarser mesh of k-points may change the gradient by up to a quarter, or by 0.04 × 10²¹ V/m² where it is small."]}, "run_times": {"this_property": ["Our DFT code, r²SCAN single point with electric field gradients (4 atoms, 15,876 k-points): 23 s on 16 vCPUs (Intel Xeon).", "Our DFT code, r²SCAN single point with electric field gradients (4 atoms, 6,300 k-points): 23 s on 4 vCPUs (Intel Xeon).", "Our DFT code, r²SCAN single point (4 atoms, 3,168 k-points): 20 s on 4 vCPUs (Intel Xeon).", "Together these used 9.0 vCPU-minutes."]}}